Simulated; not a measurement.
{"formula": "Cs2Y2PaS6", "space_group": "C2/m", "property": "relaxed structure and formation energy", "method": {"name": "r²SCAN+rVV10", "program": "dft", "known_error": "On compounds of Pa to Cm in our tests, with or without rVV10, it missed over 50 measured formation enthalpies by 0.07 to 0.08 eV per atom and 147 volumes by 2.2% on average. Its competing phases and elements may have used any of our builds. Put on one zero, their energies agreed within 0.13 meV per atom in nine of ten, but about one magnetic run in fifty ended in another state."}, "notes": ["A learned potential took the relaxation's first steps, and DFT finished it. No distortion of lower symmetry was looked for, except any that an order of spins or orbitals brings, so the crystal may be unstable against one.", "The values with spin–orbit coupling rest on a further run, with no atom moved and the spins started along c. All the others leave it out. With Pa to Cm we haven't tested the coupling's effect on the formation energy against measurement, and it can differ much between functionals and between programs.", "The hull is built from a list of measured and predicted phases of these elements, in the same method. Most of those were relaxed by a learned potential and then loosely by DFT, which in a few left the potential's cell as it was.", "In our tests the cohesive energies of 22 transition metals missed by 0.4 eV per atom on average, and a compound carries its elements' errors in proportion.", "In our tests the cohesive energies of Th to Cm missed by up to 1 eV per atom.", "A label such as S1 counts that element's sites, in the structure's order.", "The formation energy is relative to bcc Cs, hcp Y (ferromagnetic in r²SCAN+rVV10, unlike the real metal; the moments lower that metal by about 40 meV per Y atom), tetragonal Pa and orthorhombic S₈.", "Our list of phases has no other structure of this formula, so none was compared.", "Few compounds of Pa have been made, so a missing competing phase is likelier than usual.", "A partly filled 5f shell has several states in r²SCAN, and a calculation can end in one that is up to 0.1 eV per atom above the lowest, with another gap and another ranking of the magnetic orders.", "The moments on protactinium are the spins alone, without the orbital moment, which opposes the spin and is usually as large or larger. The real moments on protactinium, and their order, may be quite different, or they may vanish.", "Protactinium has no stable isotope, so this crystal is radioactive.", "With spin–orbit coupling a gap in r²SCAN+rVV10 is usually too narrow, so it needn't be nearer the real one than the gap without.", "r²SCAN+rVV10 can choose the wrong magnetic order, or give one to a crystal that really has none."], "caution": "Some of these results are doubtful; see the notes after them.", "values": {"formation_energy_eV_per_atom": -2.114, "energy_above_hull_meV_per_atom": 0, "cohesive_energy_eV_per_atom": 5.35, "band_gap_eV": 0.64, "gap_is_direct": false, "least_direct_gap_eV": 0.67, "density_g_per_cm3": 4.17, "volume_Å3_per_atom": 31.38, "magnetic_order": "ferromagnetic", "kind_of_order_is_decided_in_this_method": false, "net_moment_μB_per_formula_unit": 1.0, "formation_energy_with_spin_orbit_eV_per_atom": -2.114, "band_gap_with_spin_orbit_eV": 0.51, "dimensions_of_bonding": 3, "is_polar": false, "nearest_neighbours_Å": {"Pa–S": 2.74, "Y–S": 2.75, "Cs–S": 3.5}, "neighbours": {"Cs": "6 S (4 at 3.50 and 2 at 3.51 Å)", "Y": "6 S (4 at 2.75 and 2 at 2.76 Å) [YS₆ octahedron, angles 85 to 95°]", "Pa": "6 S at 2.74 Å [PaS₆ octahedron, angles 86 to 94°]", "S1": "1 Pa at 2.74 Å, 2 Y at 2.75 Å and 2 Cs at 3.50 Å", "S2": "1 Pa at 2.74 Å, 2 Y at 2.75 and 2.76 Å and 2 Cs at 3.50 and 3.51 Å"}, "lowest_mixture_of_other_formulas": [{"formula": "CsYS2", "space_group": "P6_3/mmc", "share_of_atoms": 0.727, "formation_energy_eV_per_atom": -2.181, "structure_is_by_analogy": true}, {"formula": "PaS2", "space_group": "P-62m", "share_of_atoms": 0.273, "formation_energy_eV_per_atom": -1.935, "structure_is_by_analogy": true}], "energy_above_that_mixture_meV_per_atom": -1}, "structure": {"cell": {"a": 6.982, "b": 12.099, "c": 8.505, "beta": 106.1}, "sites": [["Cs", "4g", 0, 0.1681, 0], ["Y", "4h", 0, 0.3337, 0.5], ["Pa", "2c", 0, 0, 0.5], ["S", "4i", 0.2707, 0, 0.3204], ["S", "8j", 0.2259, 0.1662, 0.6793]], "relaxed_in": "r²SCAN+rVV10", "before_relaxation": {"source": "a calculated one from the Alexandria database", "space_group": "C2/m", "cell": {"a": 7.028, "b": 12.157, "c": 8.606, "beta": 106.17}, "sites": [["Cs", "4g", 0, 0.1685, 0], ["Y", "4h", 0, 0.3336, 0.5], ["Pa", "2c", 0, 0, 0.5], ["S", "4i", 0.2676, 0, 0.3227], ["S", "8j", 0.2244, 0.165, 0.6775]]}}, "notes_on_the_results": {"notes": ["Through its 6 S, Y shares edges with 3 Y and 3 Pa. Through its 6 S, Pa shares edges with 6 Y. That count leaves out Cs.", "The relaxed crystal is itself among the listed phases, one from Alexandria.", "The magnetic order is undecided, since the lowest states are too close to rank with confidence.", "The band gap is indirect, from Γ to the zone-boundary point k = (0, 1, 0). Both edges of the gap belong to the majority spin. The least direct gap within one spin lies at the zone-boundary point k = (0, 1, 0). r²SCAN puts the filled 5f levels of protactinium too high and the empty ones too low, so the real gap may be much wider than r²SCAN's. Here k is in the reciprocal axes of the conventional cell.", "Spin–orbit coupling changes the gap by at most a third, and on average narrows the direct gaps by under a third of the least one, so the bands are taken not to be inverted by it."]}, "run_times": {"relaxation_and_ground_state": ["The learned potential PET-MAD, first guess at the structure, which DFT may not use (11 atoms): 9 s on 4 vCPUs (AMD EPYC).", "r²SCAN+rVV10 single point, 6 runs (11 atoms): from 14 s (40 k-points, light settings) to 25 s (30 k-points, spin-polarised) on 4 vCPUs, summing to 2.1 min.", "r²SCAN+rVV10 single point, 8 runs (spin-polarised): from 7 s (22 atoms, 18 k-points, light settings) to 27 s (22 atoms, 54 k-points) on 16 vCPUs, summing to 1.8 min.", "r²SCAN+rVV10 relaxation (11 atoms, 63 k-points, spin-polarised, 5 steps): 16 s on 16 vCPUs (AMD EPYC).", "r²SCAN+rVV10 single point with band energies, 3 runs (11 atoms, spin-polarised): from 10 s (40 k-points, bands at 13 k-points) to 22 s (108 k-points, bands at 115 k-points) on 16 vCPUs, summing to 49 s.", "r²SCAN+rVV10+SOC single point with band energies, 2 runs (11 atoms, 40 k-points): 25 s (bands at 13 k-points) and 45 s (with a search for the band edges over many further k-points) on 16 vCPUs.", "Together these used 74 vCPU-minutes."]}}